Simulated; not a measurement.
{"formula": "Hf7As2P2", "space_group": "Imm2", "property": "relaxed structure and formation energy", "method": {"name": "r²SCAN", "program": "dft", "known_error": "On compounds other than oxides and halides in our tests, it missed measured formation enthalpies by 0.06 eV per atom and volumes by 1.6% on average. Its competing phases and elements may have used any of our builds. Put on one zero, their energies agreed within 0.13 meV per atom in nine of ten, but about one magnetic run in fifty ended in another state."}, "notes": ["A learned potential took the relaxation's first steps, and DFT finished it. No distortion of lower symmetry was looked for, except any that an order of spins or orbitals brings, so the crystal may be unstable against one.", "The values with spin–orbit coupling rest on a further run, with no atom moved. All the others leave it out.", "The hull is built from a list of measured and predicted phases of these elements, in the same method. Most of those were relaxed by a learned potential and then loosely by DFT, which in a few left the potential's cell as it was.", "In our tests the cohesive energies of 22 transition metals missed by 0.4 eV per atom on average, and a compound carries its elements' errors in proportion.", "The states at the Fermi level are averaged over about 0.1 eV.", "A label such as Hf1 counts that element's sites, in the structure's order.", "Our list of phases has no other structure of this formula, so none was compared."], "structure": {"cell": {"a": 3.555, "b": 14.025, "c": 8.239}, "sites": [["Hf", "2a", 0, 0, 0], ["Hf", "4d", 0, 0.1168, 0.4112], ["Hf", "4d", 0, 0.3227, 0.6193], ["Hf", "4d", 0, 0.3504, 0.2394], ["As", "2a", 0, 0, 0.6723], ["As", "2b", 0, 0.5, 0.7591], ["P", "4d", 0, 0.2476, 0.9222]], "relaxed_in": "r²SCAN", "before_relaxation": {"source": "a calculated one from the Alexandria database", "space_group": "Imm2", "cell": {"a": 3.563, "b": 14.09, "c": 8.271}, "sites": [["Hf", "2a", 0, 0, 0], ["Hf", "4d", 0, 0.1174, 0.4116], ["Hf", "4d", 0, 0.3229, 0.6195], ["Hf", "4d", 0, 0.3506, 0.2398], ["As", "2a", 0, 0, 0.6718], ["As", "2b", 0, 0.5, 0.7596], ["P", "4d", 0, 0.247, 0.9216]]}}, "values": {"formation_energy_eV_per_atom": -1.042, "energy_above_hull_meV_per_atom": 24, "cohesive_energy_eV_per_atom": 6.23, "band_gap_eV": 0.0, "states_at_fermi_level_per_eV_per_atom": 0.52, "unenhanced_sommerfeld_coefficient_mJ_per_K2_per_mol_of_atoms": 1.24, "density_g_per_cm3": 11.81, "volume_Å3_per_atom": 18.67, "magnetic_order": "none", "formation_energy_with_spin_orbit_eV_per_atom": -1.046, "band_gap_with_spin_orbit_eV": 0.0, "states_at_fermi_level_with_spin_orbit_per_eV_per_atom": 0.5, "dimensions_of_bonding": 3, "is_polar": true, "nearest_neighbours_Å": {"Hf–P": 2.6, "Hf–As": 2.7}, "neighbours": {"Hf1": "3 As (1 at 2.70 and 2 at 2.78 Å) and 12 Hf at 3.21 to 3.76 Å", "Hf2": "2 P at 2.61 Å, 3 As (1 at 2.70 and 2 at 2.72 Å) and 10 Hf at 3.11 to 3.76 Å", "Hf3": "3 P (2 at 2.60 and 1 at 2.71 Å), 1 As at 2.74 Å and 10 Hf at 3.11 to 3.56 Å", "Hf4": "3 P (2 at 2.70 and 1 at 2.98 Å), 2 As at 2.81 Å and 10 Hf at 3.15 to 3.57 Å", "As1": "7 Hf (3 at 2.70 and 4 at 2.81 Å)", "As2": "8 Hf (4 at 2.72, 2 at 2.74 and 2 at 2.78 Å)", "P": "8 Hf at 2.60 to 2.98 Å"}, "lowest_mixture_of_other_formulas": [{"formula": "Hf2As", "space_group": "Pnnm", "share_of_atoms": 0.545, "formation_energy_eV_per_atom": -0.904, "structure_is_from": "the Materials Project"}, {"formula": "Hf3P2", "space_group": "Pnma", "share_of_atoms": 0.455, "formation_energy_eV_per_atom": -1.26, "structure_is_from": "the Materials Project"}], "energy_above_that_mixture_meV_per_atom": 24}, "notes_on_the_results": {"notes": ["Through its 1 to 3 As and 0 to 3 P, each Hf shares a face with 0 to 1 Hf, edges with 2 to 9 Hf, and corners with 13 to 16 Hf (Hf–As/P–Hf 71 to 157°).", "The formation energy is relative to hcp Hf, black As (not its usual form) and black P (measured enthalpies usually start from red P or else from white P, which lies higher).", "No lower state came from starting with parallel or opposed spins."]}, "run_times": {"relaxation_and_ground_state": ["The learned potential PET-MAD, first guess at the structure, which DFT may not use (11 atoms): 13 s on 4 vCPUs (AMD EPYC).", "r²SCAN single point, 8 runs (11 atoms): from 18 s (192 k-points, light settings) to 2.0 min (192 k-points, spin-polarised, light settings) on 4 vCPUs, summing to 11 min.", "r²SCAN single point, 3 runs (11 atoms): from 19 s (480 k-points) to 23 s (192 k-points, spin-polarised, light settings) on 16 vCPUs (AMD EPYC), summing to 61 s.", "r²SCAN relaxation (11 atoms, 225 k-points, 5 steps): 17 s on 16 vCPUs (AMD EPYC).", "r²SCAN single point with band energies (11 atoms, 225 k-points, bands at 205 k-points): 17 s on 16 vCPUs (AMD EPYC).", "r²SCAN single point with density of states (11 atoms, 80 k-points, 640-point k-mesh for the density of states): 14 s on 16 vCPUs (AMD EPYC).", "r²SCAN+SOC single point with density of states (11 atoms, 80 k-points, 640-point k-mesh for the density of states): 53 s on 16 vCPUs (AMD EPYC).", "Together these used 89 vCPU-minutes."]}}